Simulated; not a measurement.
{"formula": "KCuThSe3", "space_group": "Cmcm", "property": "relaxed structure and formation energy", "method": {"name": "r²SCAN+rVV10", "program": "our DFT code"}, "notes": ["A learned potential took the relaxation's first steps, and DFT finished it. No distortion of lower symmetry was looked for, except any that an order of spins or orbitals brings, so the crystal may be unstable against one.", "The values with spin–orbit coupling rest on a further run, with no atom moved. All the others leave it out. In our tests on ThN and ThTe, the coupling raised the formation energy by 0.01 eV per atom in our DFT code, but by 0.06 and 0.03 in VASP.", "The hull is built from a list of measured and predicted phases of these elements, in the same method. Most of those were relaxed by a learned potential and then loosely by DFT, which in a few left the potential's cell as it was.", "In our tests the cohesive energies of 22 transition metals missed by 0.4 eV per atom on average, and a compound carries its elements' errors in proportion.", "In our tests the cohesive energies of Th to Cm missed by up to 1 eV per atom.", "A label such as Se1 counts that element's sites, in the structure's order.", "The formation energy is relative to bcc K, fcc Cu, fcc Th and trigonal Se.", "Our list of phases has no other structure of this formula, so none was compared.", "Thorium has no stable isotope, so this crystal is radioactive.", "r²SCAN+rVV10 puts Cu's and Ag's filled d levels too high, so such a compound's gap is typically 0.6 to 1.1 eV too narrow, and can close."], "structure": {"cell": {"a": 4.188, "b": 14.241, "c": 10.898}, "sites": [["K", "4c", 0, 0.254, 0.25], ["Cu", "4c", 0, 0.5315, 0.25], ["Th", "4a", 0, 0, 0], ["Se", "4c", 0, 0.9313, 0.25], ["Se", "8f", 0, 0.3684, 0.5682]], "relaxed_in": "r²SCAN+rVV10", "before_relaxation": {"source": "a calculated one from the Open Quantum Materials Database", "space_group": "Cmcm", "cell": {"a": 4.206, "b": 14.481, "c": 10.946}, "sites": [["K", "4c", 0, 0.2557, 0.25], ["Cu", "4c", 0, 0.5323, 0.25], ["Th", "4a", 0, 0, 0], ["Se", "4c", 0, 0.9325, 0.25], ["Se", "8f", 0, 0.3695, 0.5661]]}}, "values": {"formation_energy_eV_per_atom": -1.53, "energy_above_hull_meV_per_atom": 0, "cohesive_energy_eV_per_atom": 4.78, "band_gap_eV": 1.9, "gap_is_direct": false, "least_direct_gap_eV": 1.94, "density_g_per_cm3": 5.84, "volume_Å3_per_atom": 27.08, "magnetic_order": "none", "formation_energy_with_spin_orbit_eV_per_atom": -1.528, "band_gap_with_spin_orbit_eV": 1.87, "least_direct_gap_with_spin_orbit_eV": 1.92, "dimensions_of_bonding": 3, "is_polar": false, "nearest_neighbours_Å": {"Cu–Se": 2.44, "Th–Se": 2.89, "K–Se": 3.28}, "neighbours": {"K": "8 Se (2 at 3.28, 4 at 3.37 and 2 at 3.83 Å) and 2 Cu at 3.80 Å [1 more Se at 4.60 Å]", "Cu": "4 Se (2 at 2.44 and 2 at 2.53 Å) and 4 Th at 3.47 Å [CuSe₄ tetrahedron]", "Th": "6 Se (2 at 2.89 and 4 at 2.91 Å) and 4 Cu at 3.47 Å [ThSe₆ octahedron]", "Se1": "2 Cu at 2.53 Å (111° apart), 2 Th at 2.89 Å and 2 K at 3.28 Å", "Se2": "1 Cu at 2.44 Å, 2 Th at 2.91 Å and 3 K (2 at 3.37 and 1 at 3.83 Å)"}, "lowest_mixture_of_other_formulas": [{"formula": "Cu2Th3Se7", "space_group": "P6_3", "share_of_atoms": 0.4, "formation_energy_eV_per_atom": -1.596, "structure_is_by_analogy": true}, {"formula": "K2ThSe3", "space_group": "C2/m", "share_of_atoms": 0.4, "formation_energy_eV_per_atom": -1.852, "structure_is_from": "Alexandria"}, {"formula": "KCu2Se2", "space_group": "I4/mmm", "share_of_atoms": 0.167, "formation_energy_eV_per_atom": -0.643, "structure_is_from": "the Materials Project"}, {"formula": "Cu", "share_of_atoms": 0.033}], "energy_above_that_mixture_meV_per_atom": -44}, "notes_on_the_results": {"notes": ["Through its 4 Se, Cu shares edges with 4 Th, and corners with 2 Cu (Cu–Se–Cu 111°). Through its 6 Se, Th shares edges with 4 Cu and 2 Th, and corners with 2 Th (Th–Se–Th 141°). That count leaves out K.", "The relaxed crystal is itself among the listed phases, one built by analogy with a form of KCuUSe₃.", "No moments survive from a start with parallel spins.", "The band gap is indirect, from Γ to the zone-boundary point k = (0, 1, 0). The least direct gap lies at the zone-boundary point k = (0, 1, 0). Here k is in the reciprocal axes of the conventional cell."], "on_the_method": {"known_error": "On compounds with a large volume per atom in our tests, it missed measured formation enthalpies by 0.06 eV per atom and volumes by 1.7% on average. Its competing phases and elements may have used any of our builds. Put on one zero, their energies agreed within 0.13 meV per atom in nine of ten, but about one magnetic run in fifty ended in another state."}}, "run_times": {"relaxation_and_ground_state": ["The learned potential PET-MAD, first guess at the structure, which DFT may not use (12 atoms): 13 s on 4 vCPUs (AMD EPYC).", "Our DFT code, r²SCAN+rVV10 single point, 3 runs (12 atoms): from 12 s (24 k-points) to 42 s (48 k-points, spin-polarised) on 4 vCPUs (Intel Xeon), summing to 85 s.", "Our DFT code, r²SCAN+rVV10 relaxation (12 atoms, 48 k-points, 6 steps): 10 s on 16 vCPUs (AMD EPYC).", "Our DFT code, r²SCAN+rVV10 single point with band energies (12 atoms, 48 k-points, bands at 52 k-points): 14 s on 16 vCPUs (Intel Xeon).", "Our DFT code, r²SCAN+rVV10 single point with band energies (12 atoms, 48 k-points, bands at 8 k-points): 35 s on 4 vCPUs (Intel Xeon).", "Our DFT code, r²SCAN+rVV10+SOC single point with band energies (12 atoms, 24 k-points, bands at 8 k-points): 10 s on 16 vCPUs (AMD EPYC).", "Together these used 18 vCPU-minutes."]}}